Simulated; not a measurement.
{"formula": "CdSc2S4", "space_group": "Fd-3m", "property": "relaxed structure and ground state", "method": {"name": "optB88-vdW", "program": "VASP 6.6.1", "in_general": "The crystal is relaxed with density functional theory in VASP, a plane-wave PAW code, using optB88-vdW, a nonlocal van der Waals functional, with spin. DFT starts from a learned potential's guess (PET-MAD or PET-OMat) where that lies near the starting structure, and from the starting structure too where the guess goes far. A few collinear magnetic orders are tried wherever a moment survives, and the relaxation keeps the starting symmetry unless such an order lowers it. All this is at 0 K, for perfectly ordered crystals, without zero-point energy, spin–orbit coupling or a Hubbard U. VASP gives the energies, forces and stresses, and our own optimiser moves the atoms and the cell, with the stress corrected for the finite cutoff."}, "values": {"volume_Å3_per_atom": 22.39, "density_g_per_cm3": 3.5, "formation_energy_eV_per_atom": -1.709, "band_gap_eV": 0.94, "least_direct_gap_eV": 0.94, "magnetic_order": "none"}, "structure": {"origin_choice": 2, "cell": {"a": 10.783}, "sites": [["Cd", "8a", 0.125, 0.125, 0.125], ["Sc", "16d", 0.5, 0.5, 0.5], ["S", "32e", 0.2606, 0.2606, 0.2606]], "relaxed_in": "optB88-vdW", "starting_structure": "a calculated one from the Materials Project", "before_relaxation": {"space_group": "Fd-3m", "origin_choice": 2, "cell": {"a": 10.79}, "sites": [["Cd", "8a", 0.125, 0.125, 0.125], ["Sc", "16d", 0.5, 0.5, 0.5], ["S", "32e", 0.2603, 0.2603, 0.2603]]}}, "notes_on_the_results": {"notes": ["Relaxed CdSc₂S₄: space group Fd-3m, 14 atoms in the primitive cell, 22.39 Å³ per atom, 3.50 g/cm³", "Neighbours: Cd has 4 S at 2.53 Å [CdS₄ tetrahedron]. Sc has 6 S at 2.59 Å [ScS₆ octahedron, angles 85 to 95°]. S has 1 Cd at 2.53 Å and 3 Sc at 2.59 Å. The shortest Sc–Sc distance is 3.81 Å.", "Formation energy: −1.709 eV per atom, from hcp Cd (space group P6_3/mmc), hcp Sc (space group P6_3/mmc) and orthorhombic S₈ (space group Fddd).", "Magnetism: no moments survive from a start with parallel spins.", "Band gap (optB88-vdW): 0.94 eV, direct, at Γ."]}, "run_times": {"this_calculation": ["VASP, optB88-vdW single point, 2 runs (14 atoms): 45 s (16 k-points, spin-polarised, light settings) and 55 s (4×4×4 k-mesh) on 16 vCPUs (AMD EPYC).", "The learned potential PET-OMat, finite-difference Hessian to precondition DFT's relaxation (14 atoms): 13 s on 4 vCPUs (AMD EPYC).", "VASP, optB88-vdW relaxation (14 atoms, 3×3×3 k-mesh, 3 steps): 1.8 min on 16 vCPUs (AMD EPYC).", "VASP, optB88-vdW single point with band energies (14 atoms, 4×4×4 k-mesh, bands at 34 k-points): 2.8 min on 16 vCPUs (Intel Xeon).", "Together these used 1.7 vCPU-hours."]}}